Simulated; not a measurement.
{"series": "A free film of polar orthorhombic (Pca2₁) HfO2 with (001) faces, at its crystal's own lattice, with 2 × (H2O taken up) on each face of the cell", "what_changes": "the thickness", "about": "These values are gathered from the members' own records, and the series may have further members that aren't given here. A pair of members is compared in the methods that have both. The methods disagree on it if two put it in opposite orders, each by more than any stated margin, and it's otherwise too close to tell if one is within that margin. Signs are counted likewise. A percentage is null where the mean size is within the margin. Agreement between methods doesn't show that they're right.", "quantities": [{"quantity": "the film's energy over the compound's usual crystal, against free H2O at 0 K, in meV per cation", "methods_and_checks": ["Single points, in VASP unless another code is named, on r²SCAN+rVV10 structures that the learned potential PET-MAD searched, at 0 K with static nuclei. One-shot HSE06 is HSE06's energy and levels on r²SCAN+rVV10's orbitals, without self-consistency. r²SCAN+rVV10's adsorption energies of water, with no vibrations, against 10 heats measured on oxides' powders: 39% off on average (our mark is 25%), and 10 are too large in size; the changes between them are 59% off (mark 50%), and 26 of 33 go the right way. This missed our marks. r²SCAN+rVV10's adsorption energies of water and ammonia, with no vibrations, against 6 from thermal desorption off single faces of TiO2 and MgO: 24% off on average (our mark is 25%), and 5 are too large in size; the changes between them are 40% off (mark 50%), and 6 of 6 go the right way. This met our marks. r²SCAN+rVV10's surface energies with water, against 7 measured on powders: 62% off on average (our mark is 25%), and 0 are too large in size; the changes between them are 92% off (mark 50%), and 13 of 17 go the right way. This missed our marks. A search with twice the effort, from another seed, found a lower form, by over 0.02 J/m², in 3 of 34 films with an ending or moved ions that keep their phase. The largest gain was 0.09 J/m², or 8% of their mean surface energy. The records give the forms so found, but a film with no such start may have missed as much."], "members": [{"member": "2 layers", "note": "A film that we count as having left this phase is 0.13 J/m² lower in r²SCAN+rVV10. Its faces have over 11 μC/cm² of uncancelled charge. Any faces with which it leaves its phase are passed over, so its faces needn't be those that it has at other thicknesses. Its polar shift is only rough, and can be off by up to 40% of the crystal's. It's taken from its middle cations' bonded anions alone, as the film is too thin or too rearranged for their whole cages.", "r²SCAN+rVV10": 1.9, "r²SCAN": -6.4, "PBEsol": -49.4, "LDA": -335.8, "one-shot HSE06": 116.4, "HSE06": 112.6}, {"member": "4 layers", "note": "A film that we count as having left this phase is 0.20 J/m² lower in r²SCAN+rVV10. Its faces have over 11 μC/cm² of uncancelled charge. Any faces with which it leaves its phase are passed over, so its faces needn't be those that it has at other thicknesses.", "r²SCAN+rVV10": 72.6, "r²SCAN": 66.3, "PBEsol": 50.9, "LDA": -95.6, "one-shot HSE06": 120.1, "HSE06": 117.5}, {"member": "6 layers", "note": "It has left its phase, as it was cut, and its middle fits the monoclinic (P2₁/c) crystal. The first empty level of the film lies so near the vacuum's that it may be a state of the vacuum.", "r²SCAN+rVV10": 12.9, "r²SCAN": 7.2, "PBEsol": -3.7, "LDA": -116.2, "one-shot HSE06": 33.6, "HSE06": 31.6}, {"member": "8 layers", "note": "It has left its phase, as it was cut, and its middle fits the monoclinic (P2₁/c) crystal. The first empty level of the film lies so near the vacuum's that it may be a state of the vacuum.", "r²SCAN+rVV10": 21.7, "r²SCAN": 18.3, "PBEsol": 8.4, "LDA": -81.8, "one-shot HSE06": 36.1, "HSE06": 34.5}], "agreement": {"margin": 3.0, "all methods": {"on_each_member's_sign": {"agree": 0, "disagree": 4}, "on_each_pair's_order": {"agree": 2, "disagree": 3, "too_close_to_tell": 1}}, "r²SCAN against r²SCAN+rVV10": {"on_each_member's_sign": {"agree": 3, "disagree": 0, "too_close_to_tell": 1}, "on_each_pair's_order": {"agree": 6, "disagree": 0}, "mean_difference": -5.92, "mean_absolute_difference_as_percent_of_the_mean_size": 21.7, "mean_absolute_difference_in_changes_between_members_as_percent_of_their_mean_size": 6.9}, "PBEsol against r²SCAN+rVV10": {"on_each_member's_sign": {"agree": 2, "disagree": 1, "too_close_to_tell": 1}, "on_each_pair's_order": {"agree": 6, "disagree": 0}, "mean_difference": -25.7, "mean_absolute_difference_as_percent_of_the_mean_size": 94.3, "mean_absolute_difference_in_changes_between_members_as_percent_of_their_mean_size": 53.9}, "LDA against r²SCAN+rVV10": {"on_each_member's_sign": {"agree": 0, "disagree": 3, "too_close_to_tell": 1}, "on_each_pair's_order": {"agree": 5, "disagree": 1}, "mean_difference": -185.0, "mean_absolute_difference_as_percent_of_the_mean_size": 676.9, "mean_absolute_difference_in_changes_between_members_as_percent_of_their_mean_size": 335.8}, "one-shot HSE06 against r²SCAN+rVV10": {"on_each_member's_sign": {"agree": 3, "disagree": 0, "too_close_to_tell": 1}, "on_each_pair's_order": {"agree": 3, "disagree": 2, "too_close_to_tell": 1}, "mean_difference": 49.3, "mean_absolute_difference_as_percent_of_the_mean_size": 180.7, "mean_absolute_difference_in_changes_between_members_as_percent_of_their_mean_size": 148.1}, "HSE06 against r²SCAN+rVV10": {"on_each_member's_sign": {"agree": 3, "disagree": 0, "too_close_to_tell": 1}, "on_each_pair's_order": {"agree": 3, "disagree": 2, "too_close_to_tell": 1}, "mean_difference": 46.8, "mean_absolute_difference_as_percent_of_the_mean_size": 171.5, "mean_absolute_difference_in_changes_between_members_as_percent_of_their_mean_size": 144.8}}}, {"quantity": "the film's gap, in eV", "methods_and_checks": ["Single points, in VASP unless another code is named, on r²SCAN+rVV10 structures that the learned potential PET-MAD searched, at 0 K with static nuclei. One-shot HSE06 is HSE06's energy and levels on r²SCAN+rVV10's orbitals, without self-consistency. The crystals' ionisation energies in HSE06, one-shot or self-consistent, against 9 from photoemission on oxides and GaN: 7% off on average (our mark is 10%), and 3 are too large in size; the changes between them are 71% off (mark 50%), and 24 of 27 go the right way. This missed our marks. A search with twice the effort, from another seed, found a lower form, by over 0.02 J/m², in 3 of 34 films with an ending or moved ions that keep their phase. The largest gain was 0.09 J/m², or 8% of their mean surface energy. The records give the forms so found, but a film with no such start may have missed as much. With hydrogen on the faces, the levels depend on which of several nearly tied arrangements is lowest. In 33 of our first 94 watered films with several forms, those within 0.1 eV of each other differed by over 0.5 eV in the vacuum's step, and by up to 1.9 eV, or 30% of an ionisation energy. One-shot gaps are wider than self-consistent ones by 10% in TiO2, 32% in CeO2, and within 5% of them in our other compounds that had both."], "members": [{"member": "2 layers", "note": "A film that we count as having left this phase is 0.13 J/m² lower in r²SCAN+rVV10. Its faces have over 11 μC/cm² of uncancelled charge. Any faces with which it leaves its phase are passed over, so its faces needn't be those that it has at other thicknesses. Its polar shift is only rough, and can be off by up to 40% of the crystal's. It's taken from its middle cations' bonded anions alone, as the film is too thin or too rearranged for their whole cages.", "r²SCAN+rVV10": 4.65, "one-shot HSE06": 5.43, "HSE06": 5.34}, {"member": "4 layers", "note": "A film that we count as having left this phase is 0.20 J/m² lower in r²SCAN+rVV10. Its faces have over 11 μC/cm² of uncancelled charge. Any faces with which it leaves its phase are passed over, so its faces needn't be those that it has at other thicknesses.", "r²SCAN+rVV10": 3.59, "one-shot HSE06": 4.36, "HSE06": 4.22}, {"member": "6 layers", "note": "It has left its phase, as it was cut, and its middle fits the monoclinic (P2₁/c) crystal. The first empty level of the film lies so near the vacuum's that it may be a state of the vacuum.", "r²SCAN+rVV10": 4.29, "one-shot HSE06": 5.0, "HSE06": 4.93}, {"member": "8 layers", "note": "It has left its phase, as it was cut, and its middle fits the monoclinic (P2₁/c) crystal. The first empty level of the film lies so near the vacuum's that it may be a state of the vacuum.", "r²SCAN+rVV10": 4.3, "one-shot HSE06": 5.01, "HSE06": 4.94}], "agreement": {"margin": 0.05, "all methods": {"on_each_member's_sign": {"agree": 4, "disagree": 0}, "on_each_pair's_order": {"agree": 5, "disagree": 0, "too_close_to_tell": 1}}, "one-shot HSE06 against r²SCAN+rVV10": {"on_each_member's_sign": {"agree": 4, "disagree": 0}, "on_each_pair's_order": {"agree": 5, "disagree": 0, "too_close_to_tell": 1}, "mean_difference": 0.742, "mean_absolute_difference_as_percent_of_the_mean_size": 17.6, "mean_absolute_difference_in_changes_between_members_as_percent_of_their_mean_size": 8.5}, "HSE06 against r²SCAN+rVV10": {"on_each_member's_sign": {"agree": 4, "disagree": 0}, "on_each_pair's_order": {"agree": 5, "disagree": 0, "too_close_to_tell": 1}, "mean_difference": 0.65, "mean_absolute_difference_as_percent_of_the_mean_size": 15.4, "mean_absolute_difference_in_changes_between_members_as_percent_of_their_mean_size": 5.6}}}, {"quantity": "the vacuum's level beside the polarisation's negative face, over that beside its positive one, in eV", "methods_and_checks": ["Single points, in VASP unless another code is named, on r²SCAN+rVV10 structures that the learned potential PET-MAD searched, at 0 K with static nuclei. One-shot HSE06 is HSE06's energy and levels on r²SCAN+rVV10's orbitals, without self-consistency. It hasn't been checked against measurements. A search with twice the effort, from another seed, found a lower form, by over 0.02 J/m², in 3 of 34 films with an ending or moved ions that keep their phase. The largest gain was 0.09 J/m², or 8% of their mean surface energy. The records give the forms so found, but a film with no such start may have missed as much. With hydrogen on the faces, the levels depend on which of several nearly tied arrangements is lowest. In 33 of our first 94 watered films with several forms, those within 0.1 eV of each other differed by over 0.5 eV in the vacuum's step, and by up to 1.9 eV, or 30% of an ionisation energy."], "members": [{"member": "2 layers", "note": "A film that we count as having left this phase is 0.13 J/m² lower in r²SCAN+rVV10. Its faces have over 11 μC/cm² of uncancelled charge. Any faces with which it leaves its phase are passed over, so its faces needn't be those that it has at other thicknesses. Its polar shift is only rough, and can be off by up to 40% of the crystal's. It's taken from its middle cations' bonded anions alone, as the film is too thin or too rearranged for their whole cages.", "r²SCAN+rVV10": 0.39, "r²SCAN": 0.39, "PBEsol": 0.32, "LDA": 0.31}, {"member": "4 layers", "note": "A film that we count as having left this phase is 0.20 J/m² lower in r²SCAN+rVV10. Its faces have over 11 μC/cm² of uncancelled charge. Any faces with which it leaves its phase are passed over, so its faces needn't be those that it has at other thicknesses.", "r²SCAN+rVV10": 0.72, "r²SCAN": 0.72, "PBEsol": 0.6, "LDA": 0.58}, {"member": "6 layers", "note": "It has left its phase, as it was cut, and its middle fits the monoclinic (P2₁/c) crystal. The first empty level of the film lies so near the vacuum's that it may be a state of the vacuum.", "r²SCAN+rVV10": 0.45, "r²SCAN": 0.45, "PBEsol": 0.45, "LDA": 0.45}, {"member": "8 layers", "note": "It has left its phase, as it was cut, and its middle fits the monoclinic (P2₁/c) crystal. The first empty level of the film lies so near the vacuum's that it may be a state of the vacuum.", "r²SCAN+rVV10": 0.45, "r²SCAN": 0.45, "PBEsol": 0.45, "LDA": 0.46}], "agreement": {"margin": 0.05, "all methods": {"on_each_member's_sign": {"agree": 4, "disagree": 0}, "on_each_pair's_order": {"agree": 5, "disagree": 0, "too_close_to_tell": 1}}, "r²SCAN against r²SCAN+rVV10": {"on_each_member's_sign": {"agree": 4, "disagree": 0}, "on_each_pair's_order": {"agree": 5, "disagree": 0, "too_close_to_tell": 1}, "mean_difference": 0.0, "mean_absolute_difference_as_percent_of_the_mean_size": 0.0, "mean_absolute_difference_in_changes_between_members_as_percent_of_their_mean_size": 0.0}, "PBEsol against r²SCAN+rVV10": {"on_each_member's_sign": {"agree": 4, "disagree": 0}, "on_each_pair's_order": {"agree": 5, "disagree": 0, "too_close_to_tell": 1}, "mean_difference": -0.0475, "mean_absolute_difference_as_percent_of_the_mean_size": 9.5, "mean_absolute_difference_in_changes_between_members_as_percent_of_their_mean_size": 43.4}, "LDA against r²SCAN+rVV10": {"on_each_member's_sign": {"agree": 4, "disagree": 0}, "on_each_pair's_order": {"agree": 5, "disagree": 0, "too_close_to_tell": 1}, "mean_difference": -0.0525, "mean_absolute_difference_as_percent_of_the_mean_size": 11.4, "mean_absolute_difference_in_changes_between_members_as_percent_of_their_mean_size": 53.5}}}, {"quantity": "the polar shift in the film's middle, as a percentage of the crystal's", "methods_and_checks": ["Single points, in VASP unless another code is named, on r²SCAN+rVV10 structures that the learned potential PET-MAD searched, at 0 K with static nuclei. One-shot HSE06 is HSE06's energy and levels on r²SCAN+rVV10's orbitals, without self-consistency. It hasn't been checked against measurements. A search with twice the effort, from another seed, found a lower form, by over 0.02 J/m², in 3 of 34 films with an ending or moved ions that keep their phase. The largest gain was 0.09 J/m², or 8% of their mean surface energy. The records give the forms so found, but a film with no such start may have missed as much. With hydrogen on the faces, the levels depend on which of several nearly tied arrangements is lowest. In 33 of our first 94 watered films with several forms, those within 0.1 eV of each other differed by over 0.5 eV in the vacuum's step, and by up to 1.9 eV, or 30% of an ionisation energy."], "members": [{"member": "2 layers", "note": "A film that we count as having left this phase is 0.13 J/m² lower in r²SCAN+rVV10. Its faces have over 11 μC/cm² of uncancelled charge. Any faces with which it leaves its phase are passed over, so its faces needn't be those that it has at other thicknesses. Its polar shift is only rough, and can be off by up to 40% of the crystal's. It's taken from its middle cations' bonded anions alone, as the film is too thin or too rearranged for their whole cages."}, {"member": "4 layers", "note": "A film that we count as having left this phase is 0.20 J/m² lower in r²SCAN+rVV10. Its faces have over 11 μC/cm² of uncancelled charge. Any faces with which it leaves its phase are passed over, so its faces needn't be those that it has at other thicknesses.", "r²SCAN+rVV10": 31.0}, {"member": "6 layers", "note": "It has left its phase, as it was cut, and its middle fits the monoclinic (P2₁/c) crystal. The first empty level of the film lies so near the vacuum's that it may be a state of the vacuum."}, {"member": "8 layers", "note": "It has left its phase, as it was cut, and its middle fits the monoclinic (P2₁/c) crystal. The first empty level of the film lies so near the vacuum's that it may be a state of the vacuum."}]}]}